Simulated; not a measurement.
{"formula": "Ca2AlGe2", "space_group": "C2/m", "property": "orbital make-up of the electronic states", "method": {"name": "r²SCAN, with Löwdin's projections of the states", "program": "our DFT code", "known_error": "In our tests on 61 crystals, our DFT code and VASP agreed within 0.05 eV on a centre and 1 point on a share nine times in ten, but another choice of orbitals often changes a share by 10 to 60% of itself, and typically moves a centre by 0.1 eV, or by 0.3 for an early metal's d and 0.7 for a metal's p."}, "notes": ["Our DFT code projects the states on free atoms' orbitals, made orthogonal by Löwdin's method, and our own script averages over energy, so counts and shares are approximate.", "A shell's centre is the mean energy of the middle 80% of its filled states, over all its element's atoms, and its marks are the means around their 10% and 90% points. Its count includes its share of the bonds, so a formally empty shell has one too.", "Energies are from the Fermi level, and states are counted down to −17 eV. A shell may have gaps between its marks, so its centre is a mean and needn't be a level. Weight in a distant band can pull a mark far out, and the centre too.", "Densities of states are of both spins, and are converged to about 5%, except beside narrow peaks and in dips. Those at the Fermi level are averaged over about 0.1 eV, so beside a steep edge they take in its tail.", "The rest of the states lies in shells that aren't named, such as most elements' outer s, or in no orbital, as between the atoms. Most metals' empty p shells aren't projected on, so their neighbours' counts and shares take in part of that weight.", "The empty d shell of Ca is projected on for the shares, and not for the counts.", "The d shell of Ca is wide enough to take in part of the neighbours' states, so its weight at the Fermi level can be too high."], "values": {"filled_shells": {"Al 3p": {"electrons_per_atom": 2.2, "centre_eV": -4.32, "lower_mark_eV": -9.5, "upper_mark_eV": -1.3}, "Ge 4s": {"electrons_per_atom": 1.5, "centre_eV": -8.5, "lower_mark_eV": -10.3, "upper_mark_eV": -3.7}, "Ge 4p": {"electrons_per_atom": 3.6, "centre_eV": -2.57, "lower_mark_eV": -5.4, "upper_mark_eV": -0.8}}, "states_at_the_fermi_level_per_eV_per_atom": 0.15, "mean_states_per_eV_per_atom_in_ranges_from_the_fermi_level": {"−1.5 to 0 eV": 0.34, "−0.3 to 0 eV": 0.19, "0 to 0.3 eV": 0.29, "0 to 1.5 eV": 0.43}, "shares_at_the_fermi_level_percent": {"Ge 4p": 44, "Ca 3d": 33, "Al 3p": 8, "Ge 4s": 4, "the rest": 11}, "states_at_the_fermi_level_per_eV_per_atom_of_its_element": {"Ca 3d": 0.12, "Al 3p": 0.057, "Ge 4s": 0.014, "Ge 4p": 0.17}}, "structure": {"cell": {"a": 11.461, "b": 4.379, "c": 10.351, "beta": 117.52}, "sites": [["Ca", "4i", 0.0073, 0, 0.1724], ["Ca", "4i", 0.1754, 0, 0.6007], ["Al", "4i", 0.2994, 0, 0.1431], ["Ge", "4i", 0.3362, 0, 0.9173], ["Ge", "4i", 0.4745, 0, 0.6123]], "relaxed_in": "r²SCAN", "starting_structure": "a calculated one from the Alexandria database"}, "ground_state": {"method": "r²SCAN", "program": "our DFT code", "energy_above_hull_meV_per_atom": 50, "magnetic_order": "none"}, "notes_on_the_results": {"notes": ["Within 1.5 eV of the Fermi level the density of states, per eV and atom and averaged over about 0.1 eV, is highest (0.57) at the lower end of that range. Within 1.5 eV of the Fermi level it is lowest (0.15) at −0.05 eV."]}, "run_times": {"this_property": ["Our DFT code, r²SCAN single point with density of states, 2 runs (10 atoms, 9×9×9 k-mesh, 17×17×17 k-mesh for the density of states): 90 to 99 s each on 16 vCPUs (AMD EPYC).", "Of these, the runs added for the analysis of the shells (methods run: r²SCAN) used 26 vCPU-minutes.", "Of these, the runs added for the analysis of the Fermi level (methods run: r²SCAN) used 24 vCPU-minutes.", "A calculation may also rest on runs that weren't added for it."]}}